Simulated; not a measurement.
{"series": "Capture at the (+1/0) level of defects on a site of O in cuprite Cu₂O", "what_changes": "the atom that is put in", "about": "These values are gathered from the members' own records, and the series may have further members that aren't given here. A pair of members is compared in the methods that have both. The methods disagree on it if two put it in opposite orders, each by more than any stated margin, and it's otherwise too close to tell if one is within that margin. Signs are counted likewise. A percentage is null where the mean size is within the margin. Agreement between methods doesn't show that they're right.", "quantities": [{"quantity": "the level above the valence band, in eV", "methods_and_checks": ["DFT, in supercells of 120 to 224 sites, with the screened hybrid HSE06, r²SCAN with 1/ε∞ of exact exchange (DD-r²SCAN), the middle-range hybrid HISS and plain r²SCAN. Each has its own band edges and its own curves, along the line between the two charges' minima. A small v is a vacancy. HSE06's levels passed their lab check, missing 55 measured ones, mostly in Si, Ge and GaN, by 0.13 eV on average (10% of the gap), while HISS's and r²SCAN's failed it. HSE06's differences within a host missed by 0.14 eV, nearly their own mean size, its only three in oxides were about 0.4 eV too shallow, and no gate oxide or silicon nitride was checked."], "members": [{"member": "N_O", "HSE06": 0.01, "DD-r²SCAN": 0.13, "HISS": 0.06}, {"member": "Cl_O", "note": "0 is never the stable charge. Its own record has further notes. In Cl_O(0), Cl has left its site. It's outside the gap in r²SCAN.", "HSE06": 1.37, "DD-r²SCAN": 1.27, "HISS": 2.24}], "agreement": {"margin": 0.03, "all methods": {"on_each_member's_sign": {"agree": 1, "disagree": 0, "too_close_to_tell": 1}, "on_each_pair's_order": {"agree": 1, "disagree": 0}}, "DD-r²SCAN against HSE06": {"on_each_member's_sign": {"agree": 1, "disagree": 0, "too_close_to_tell": 1}, "on_each_pair's_order": {"agree": 1, "disagree": 0}, "mean_difference": 0.01, "mean_absolute_difference_as_percent_of_the_mean_size": 15.9, "mean_absolute_difference_in_changes_between_members_as_percent_of_their_mean_size": 16.2}, "HISS against HSE06": {"on_each_member's_sign": {"agree": 1, "disagree": 0, "too_close_to_tell": 1}, "on_each_pair's_order": {"agree": 1, "disagree": 0}, "mean_difference": 0.46, "mean_absolute_difference_as_percent_of_the_mean_size": 66.7, "mean_absolute_difference_in_changes_between_members_as_percent_of_their_mean_size": 60.3}}}, {"quantity": "the mean of the two charges' relaxation energies, in eV", "methods_and_checks": ["DFT, in supercells of 120 to 224 sites, with the screened hybrid HSE06, r²SCAN with 1/ε∞ of exact exchange (DD-r²SCAN), the middle-range hybrid HISS and plain r²SCAN. Each has its own band edges and its own curves, along the line between the two charges' minima. A small v is a vacancy. These missed their lab check: 20 in HSE06, mostly in GaN, were too large by 0.17 eV on average (53% of their mean), as an offset and not a factor, though changes within a host were good to 28%."], "members": [{"member": "N_O", "HSE06": 0.07, "DD-r²SCAN": 0.07, "HISS": 0.12}, {"member": "Cl_O", "note": "0 is never the stable charge. Its own record has further notes. In Cl_O(0), Cl has left its site. HSE06's, DD-r²SCAN's and HISS's rest on an extended curve."}]}, {"quantity": "the classical barrier to capturing a hole, in eV, where the level is in the gap and the curves give one under 2.5", "methods_and_checks": ["DFT, in supercells of 120 to 224 sites, with the screened hybrid HSE06, r²SCAN with 1/ε∞ of exact exchange (DD-r²SCAN), the middle-range hybrid HISS and plain r²SCAN. Each has its own band edges and its own curves, along the line between the two charges' minima. A small v is a vacancy. These missed their lab check: half of 16 in HSE06 were 0.12 to 2.3 eV where the measured activation energy is under 0.09, so a high one doesn't show that the real capture is slow."], "members": [{"member": "N_O", "note": "DD-r²SCAN's rests on an extended curve.", "HSE06": 0.01, "DD-r²SCAN": 0.01, "HISS": 0.01}, {"member": "Cl_O", "note": "0 is never the stable charge. Its own record has further notes. In Cl_O(0), Cl has left its site."}]}]}